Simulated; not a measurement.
{"formula": "TlSrTeBr", "space_group": "R3m", "property": "relaxed structure and formation energy", "method": {"name": "r²SCAN+rVV10", "program": "our DFT code", "known_error": "On layered crystals in our tests, it missed measured formation enthalpies by 0.08 eV per atom and volumes by 1.9% on average. Its competing phases and elements may have used any of our builds. Put on one zero, their energies agreed within 0.13 meV per atom in nine of ten, but about one magnetic run in fifty ended in another state."}, "notes": ["A learned potential took the relaxation's first steps, and DFT finished it. No distortion of lower symmetry was looked for, except any that an order of spins or orbitals brings, so the crystal may be unstable against one.", "The values with spin–orbit coupling rest on a further run, with no atom moved. All the others leave it out. In our tests on six compounds, our DFT code and VASP differed by 0.01 eV per atom on average in the coupling's effect on the formation energy.", "The hull is built from a list of measured and predicted phases of these elements, in the same method. Most of those were relaxed by a learned potential and then loosely by DFT, which in a few left the potential's cell as it was.", "Without spin–orbit coupling, which lowers free atoms of Tl, Pb, Bi and Po, the cohesive energy is too high.", "Our list of phases has no other structure of this formula, so none was compared.", "Without spin–orbit coupling, the gap in r²SCAN+rVV10 of a halide of Tl or Pb is typically about 10% too narrow.", "With spin–orbit coupling a gap in r²SCAN+rVV10 is usually too narrow, so it needn't be nearer the real one than the gap without."], "values": {"formation_energy_eV_per_atom": -1.5, "energy_above_hull_meV_per_atom": 47, "cohesive_energy_eV_per_atom": 3.57, "band_gap_eV": 2.42, "gap_is_direct": true, "least_direct_gap_eV": 2.42, "density_g_per_cm3": 5.6, "volume_Å3_per_atom": 37.03, "magnetic_order": "none", "formation_energy_with_spin_orbit_eV_per_atom": -1.466, "band_gap_with_spin_orbit_eV": 2.15, "least_direct_gap_with_spin_orbit_eV": 2.17, "dimensions_of_bonding": 2, "is_polar": true, "nearest_neighbours_Å": {"Sr–Br": 3.14, "Sr–Te": 3.26, "Tl–Te": 3.27}, "neighbours": {"Tl": "3 Te at 3.27 Å [TlTe₃ trigonal pyramid]", "Sr": "3 Br at 3.14 Å and 3 Te at 3.26 Å [SrBr₃Te₃ octahedron, angles 87 to 95°]", "Te": "3 Sr at 3.26 Å and 3 Tl at 3.27 Å", "Br": "3 Sr at 3.14 Å"}, "lowest_mixture_of_other_formulas": [{"formula": "SrBr2", "space_group": "P4/n", "share_of_atoms": 0.375, "formation_energy_eV_per_atom": -2.424, "structure_is_from": "the Materials Project"}, {"formula": "Tl2Te", "space_group": "C2/c", "share_of_atoms": 0.375, "formation_energy_eV_per_atom": -0.342, "structure_is_from": "the Materials Project"}, {"formula": "SrTe", "space_group": "Fm-3m", "share_of_atoms": 0.25, "formation_energy_eV_per_atom": -2.04, "structure_is_from": "the Materials Project"}], "energy_above_that_mixture_meV_per_atom": 47}, "structure": {"cell": {"a": 4.633, "c": 23.907}, "sites": [["Tl", "3a", 0, 0, 0], ["Sr", "3a", 0, 0, 0.4903], ["Te", "3a", 0, 0, 0.7454], ["Br", "3a", 0, 0, 0.2253]], "relaxed_in": "r²SCAN+rVV10", "before_relaxation": {"source": "a calculated one from the Alexandria database", "space_group": "R3m", "cell": {"a": 4.693, "c": 25.039}, "sites": [["Tl", "3a", 0, 0, 0], ["Sr", "3a", 0, 0, 0.4838], ["Te", "3a", 0, 0, 0.7419], ["Br", "3a", 0, 0, 0.2158]]}}, "notes_on_the_results": {"notes": ["Through its 3 Te, Tl shares edges with 3 Sr, and corners with 6 Tl (Tl–Te–Tl 90°) and 3 Sr. Through its 3 Te and 3 Br, Sr shares edges with 3 Tl and 6 Sr, and corners with 3 Tl.", "The strongest bonds, judged by their lengths, form layers, and the shortest contact between those is Tl–Br at 3.72 Å.", "The formation energy is relative to hcp Tl, fcc Sr (ferromagnetic in r²SCAN+rVV10, unlike the real metal; the moments lower that metal by about 8 meV per Sr atom), trigonal Te and solid Br₂.", "No moments survive from a start with parallel spins.", "The band gap is direct, at the zone-boundary point k = (0, 0, 1.5). Here k is in the reciprocal axes of the conventional cell."]}, "run_times": {"relaxation_and_ground_state": ["The learned potential PET-MAD, first guess at the structure, which DFT may not use (4 atoms): 9 s on 4 vCPUs (AMD EPYC).", "Our DFT code, r²SCAN+rVV10 single point, 2 runs (4 atoms): 5 s (49 k-points) and 11 s (64 k-points, spin-polarised) on 4 vCPUs (Intel Xeon).", "Our DFT code, r²SCAN+rVV10 relaxation, 2 runs (4 atoms): 14 s (256 k-points, 4 steps) and 19 s (64 k-points, 8 steps) on 4 vCPUs (Intel Xeon).", "Our DFT code, r²SCAN+rVV10 single point with band energies, 2 runs (4 atoms, 64 k-points): 6 s (bands at 3 k-points) and 14 s (bands at 48 k-points) on 4 vCPUs (Intel Xeon).", "Our DFT code, r²SCAN+rVV10+SOC single point with band energies (4 atoms, 49 k-points, bands at 9 k-points): 10 s on 4 vCPUs (Intel Xeon).", "Our DFT code, r²SCAN+rVV10+SOC single point with band energies (4 atoms, 49 k-points, with a search for the band edges over many further k-points): 5 s on 16 vCPUs (AMD EPYC).", "Together these used 7.2 vCPU-minutes."]}}